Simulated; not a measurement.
{"formula": "K5CuP2", "space_group": "R-3m", "property": "relaxed structure and formation energy", "method": {"name": "r²SCAN+rVV10", "program": "dft"}, "notes": ["A learned potential took the relaxation's first steps, and DFT finished it. No distortion of lower symmetry was looked for, except any that an order of spins or orbitals brings, so the crystal may be unstable against one.", "The hull is built from a list of measured and predicted phases of these elements, in the same method. Most of those were relaxed by a learned potential and then loosely by DFT, which in a few left the potential's cell as it was.", "In our tests the cohesive energies of 22 transition metals missed by 0.4 eV per atom on average, and a compound carries its elements' errors in proportion.", "A label such as K1 counts that element's sites, in the structure's order.", "The formation energy is relative to bcc K, fcc Cu and black P (measured enthalpies usually start from red P or else from white P, which lies higher).", "The gap in r²SCAN+rVV10 is typically 20 to 30% too narrow, by our tests."], "structure": {"cell": {"a": 5.544, "c": 25.505}, "sites": [["K", "3a", 0, 0, 0], ["K", "6c", 0, 0, 0.136], ["K", "6c", 0, 0, 0.2832], ["Cu", "3b", 0, 0, 0.5], ["P", "6c", 0, 0, 0.4134]], "relaxed_in": "r²SCAN+rVV10", "before_relaxation": {"source": "a calculated one from the Alexandria database", "space_group": "R-3m", "cell": {"a": 5.647, "c": 26.022}, "sites": [["K", "3a", 0, 0, 0], ["K", "6c", 0, 0, 0.1345], ["K", "6c", 0, 0, 0.2827], ["Cu", "3b", 0, 0, 0.5], ["P", "6c", 0, 0, 0.4138]]}}, "values": {"formation_energy_eV_per_atom": -0.399, "energy_above_hull_meV_per_atom": 0, "cohesive_energy_eV_per_atom": 2.38, "band_gap_eV": 1.45, "gap_is_direct": false, "least_direct_gap_eV": 1.6, "density_g_per_cm3": 2.35, "volume_Å3_per_atom": 28.29, "magnetic_order": "none", "dimensions_of_bonding": 3, "is_polar": false, "nearest_neighbours_Å": {"Cu–P": 2.21, "K–P": 3.29, "K–Cu": 3.3, "K–K": 3.45}, "neighbours": {"K1": "8 K (6 at 3.45 and 2 at 3.47 Å) and 6 P at 3.80 Å", "K2": "3 Cu at 3.30 Å, 8 K at 3.47 to 3.88 Å and 3 P at 3.50 Å", "K3": "4 P (3 at 3.29 and 1 at 3.32 Å) and 7 K (3 at 3.45, 1 at 3.75 and 3 at 3.88 Å) [KP₄ tetrahedron, angles 103 to 115°]", "Cu": "2 P at 2.21 Å (180° apart) and 6 K at 3.30 Å", "P": "1 Cu at 2.21 Å and 10 K at 3.29 to 3.80 Å"}, "lowest_mixture_of_other_formulas": [{"formula": "K3P", "space_group": "P6_3/mmc", "share_of_atoms": 0.5, "formation_energy_eV_per_atom": -0.36, "structure_is_from": "the Materials Project"}, {"formula": "K2CuP", "space_group": "Cmcm", "share_of_atoms": 0.5, "formation_energy_eV_per_atom": -0.432, "structure_is_from": "the Materials Project"}], "energy_above_that_mixture_meV_per_atom": -3}, "notes_on_the_results": {"notes": ["Another structure of this formula, one built by analogy with a form of K₅AuP₂, in space group P6_3/mmc, lies 3 meV per atom below the crystal, which counts as a tie, and its volume is about 9% larger.", "The relaxed crystal is itself among the listed phases, one built by analogy with a form of K₅CuSb₂.", "No moments survive from a start with parallel spins.", "The band gap is indirect, from a point near k = (0.39, 0, 1.08) to Γ. The least direct gap lies at Γ. Here k is in the reciprocal axes of the conventional cell."], "on_the_method": {"known_error": "On compounds with a large volume per atom in our tests, it missed measured formation enthalpies by 0.06 eV per atom and volumes by 1.7% on average. Its competing phases and elements may have used any of our builds. Put on one zero, their energies agreed within 0.13 meV per atom in nine of ten, but about one magnetic run in fifty ended in another state."}}, "run_times": {"relaxation_and_ground_state": ["The learned potential PET-MAD, first guess at the structure, which DFT may not use (8 atoms): 21 s on 4 vCPUs (AMD EPYC).", "r²SCAN+rVV10 single point, 2 runs (8 atoms): 10 s (49 k-points, spin-polarised) and 10 s (196 k-points) on 4 vCPUs (Intel Xeon).", "r²SCAN+rVV10 relaxation (8 atoms, 49 k-points, 5 steps): 12 s on 4 vCPUs (Intel Xeon).", "r²SCAN+rVV10 single point with band energies, 2 runs (8 atoms, 49 k-points): 8 s (bands at 9 k-points) and 10 s (bands at 36 k-points) on 4 vCPUs (Intel Xeon).", "Together these used 4.7 vCPU-minutes."]}}